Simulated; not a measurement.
{"formula": "BaYPdTe3", "space_group": "Cmcm", "property": "optical response and colour of a metal", "method": {"name": "r²SCAN+rVV10", "program": "dft", "known_error": "In our tests on 21 metals, its reflectance near 633 nm missed the measured one by 4 percentage points in the median, but by 19 to 28 in copper, TiN and AuAl₂, and in an earlier test by 38 in VN."}, "notes": ["The spectrum is that of independent particles, without local fields or spin–orbit coupling. The free electrons' damping isn't calculated, but taken as 0.1 eV. The transitions between bands are smeared by 0.1 eV, and their lifetimes, which would smooth peaks and dips, are left out.", "A reflectance is a flat surface's at normal incidence, and the colour is that of its mirror reflection in daylight. They and ε are means over polarisations. The film is free-standing and has that mean ε, and the sunlight is AM1.5G. The sphere is far smaller than the wavelength, and a value for a range is a mean over photon energy.", "The lowest plasmon is taken as the first energy at which ε₁ rises through zero with an ε₂ under 2, or under 5 if that zero is sharp. The strongest peak of energy loss can lie far higher. Over 8 eV ε₁ often grazes zero, so the plasmon can be many eV wide, and another zero could have counted. Its energy hasn't been tested against measurement."], "structure": {"cell": {"a": 4.357, "b": 15.013, "c": 11.252}, "sites": [["Ba", "4c", 0, 0.2472, 0.25], ["Y", "4a", 0, 0, 0], ["Pd", "4c", 0, 0.5292, 0.25], ["Te", "4c", 0, 0.9261, 0.25], ["Te", "8f", 0, 0.3603, 0.5561]], "relaxed_in": "r²SCAN+rVV10", "starting_structure": "a calculated one from the Alexandria database"}, "values": {"unscreened_plasma_energy_of_free_electrons_eV": 2.0, "least_unscreened_plasma_energy_over_polarisations_eV": 1.54, "polarisation_of_plasmon_and_onset": "along a", "lowest_plasmon_eV": 13.47, "interband_onset_eV": null, "reflectance_percent": {"450 nm": 38, "550 nm": 27, "633 nm": 26, "650 nm": 25}, "permittivity_at_633_nm": {"ε1": 8.1, "ε2": 3.1}, "interband_ε2": {"0.5 eV": 13, "0.75 eV": 11, "1 eV": 4.5, "1.25 eV": 2.0, "1.5 eV": 2.4, "2 eV": 3.1, "3 eV": 8.6, "5 eV": 7.3}, "colour_CIELAB": {"L*": 60, "a*": 0, "b*": -12, "C*": 12}, "sunlight_absorbed_by_an_opaque_piece_percent": 70, "daylight_through_a_10_nm_film_percent": 62, "width_of_hyperbolic_range_eV": 0.0, "absorption_of_a_small_sphere_in_water_um2_per_um3": {"400 to 700 nm": 7.9, "700 to 1350 nm": 7.4}, "mean_interband_ε2_from_800_to_2500_nm": 6.0}, "ground_state": {"method": "r²SCAN+rVV10", "program": "dft", "energy_above_hull_meV_per_atom": 57, "magnetic_order": "none"}, "notes_on_the_results": {"notes": ["The free electrons' plasma energy is 2.00 eV (2.5 along a, 1.5 along b and 1.8 along c). The plasmon is given for light polarised along a, where the crystal conducts best. That polarisation's ε₁ first rises through zero at 1.14 eV, but with an ε₂ of 3.3 that is too damped to count as a plasmon. With such a loss a zero counts only if its width is under a fifth of its energy, and this one's width is 0.29 eV, which depends on the assumed damping. The lowest zero that is sharp, or has little loss, is the plasmon at 13.47 eV. By axis, the lowest plasmons are: none under 8 eV (a zero at 1.14 eV is too damped) along a, none under 8 eV (a zero at 0.51 eV is too damped) along b and 1.20 eV along c.", "Up to 8 eV, the mean ε₂ of the transitions between bands has a local peak of 11 at 2.8 eV. For light polarised along a, the ε₂ of the transitions between bands is already over 1 at 0.3 eV, the lowest energy that is looked at, so no onset is given. A clear window, in which it stays under 1 just above the plasmon, is looked for only where the plasmon lies under 5 eV.", "At 633 nm, depending on the polarisation, it reflects 25% along a, 28% along b and 24% along c, a contrast of 5 points by the unrounded values.", "Between 0.5 and 5 eV, a small sphere of it in water absorbs with its most prominent peak at 1.12 eV, where its cross-section for each volume is 18 μm² per μm³ and ε is −2.3 + 3.3i for the polarisation that absorbs most. By 5 eV that cross-section has risen further, to 44. The sphere's plasmon needs ε₁ near −3.5 and a small ε₂.", "From 0.51 eV to 1.19 eV, ε₁ is negative for one polarisation and positive for another, and that is the widest of several such stretches. But to count as hyperbolic it has to be larger in size than ε₂ in both, and no such range is 0.05 eV wide. Within that stretch it comes nearest at 1.08 eV, where ε is −1.3 + 4.1i along a, 6.3 + 1.3i along b and −3.3 + 4.5i along c."]}, "run_times": {"this_property": ["r²SCAN+rVV10 single point with independent-particle optics (12 atoms, 160 k-points, 40-point k-mesh for the optics, 217 bands, k·p interpolation between the k-points): 2.0 min on 16 vCPUs (Intel Xeon)."]}}